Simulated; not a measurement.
{"formula": "ThCoSn", "space_group": "P-62m", "property": "optical response and colour of a metal", "method": {"name": "r²SCAN", "program": "dft", "known_error": "In our tests on 21 metals, its reflectance near 633 nm missed the measured one by 4 percentage points in the median, but by 19 to 28 in copper, TiN and AuAl₂, and in an earlier test by 38 in VN."}, "notes": ["The spectrum is that of independent particles, without local fields or spin–orbit coupling. The free electrons' damping isn't calculated, but taken as 0.1 eV. The transitions between bands are smeared by 0.1 eV, and their lifetimes, which would smooth peaks and dips, are left out.", "A reflectance is a flat surface's at normal incidence, and the colour is that of its mirror reflection in daylight. They and ε are means over polarisations. The film is free-standing and has that mean ε, and the sunlight is AM1.5G. The sphere is far smaller than the wavelength, and a value for a range is a mean over photon energy.", "The lowest plasmon is taken as the first energy at which ε₁ rises through zero with an ε₂ under 2, or under 5 if that zero is sharp. The strongest peak of energy loss can lie far higher. Over 8 eV ε₁ often grazes zero, so the plasmon can be many eV wide, and another zero could have counted. Its energy hasn't been tested against measurement."], "structure": {"cell": {"a": 7.339, "c": 4.053}, "sites": [["Th", "3f", 0.4142, 0, 0], ["Co", "1a", 0, 0, 0], ["Co", "2d", "1/3", "2/3", 0.5], ["Sn", "3g", 0.7523, 0, 0.5]], "relaxed_in": "r²SCAN", "starting_structure": "a calculated one from the Materials Project"}, "values": {"unscreened_plasma_energy_of_free_electrons_eV": 2.12, "least_unscreened_plasma_energy_over_polarisations_eV": 1.58, "polarisation_of_plasmon_and_onset": "along c", "lowest_plasmon_eV": 14.99, "interband_onset_eV": null, "reflectance_percent": {"450 nm": 56, "550 nm": 53, "633 nm": 55, "650 nm": 55}, "permittivity_at_633_nm": {"ε1": 8.3, "ε2": 27}, "interband_ε2": {"0.5 eV": 13, "0.75 eV": 24, "1 eV": 33, "1.25 eV": 35, "1.5 eV": 31, "2 eV": 27, "3 eV": 22, "5 eV": 9.7}, "colour_CIELAB": {"L*": 78, "a*": 1, "b*": -2, "C*": 2}, "sunlight_absorbed_by_an_opaque_piece_percent": 44, "daylight_through_a_10_nm_film_percent": 17, "width_of_hyperbolic_range_eV": 0.0, "absorption_of_a_small_sphere_in_water_um2_per_um3": {"400 to 700 nm": 9.8, "700 to 1350 nm": 3.1}, "mean_interband_ε2_from_800_to_2500_nm": 28}, "ground_state": {"method": "r²SCAN", "program": "dft", "energy_above_hull_meV_per_atom": 0, "magnetic_order": "none"}, "notes_on_the_results": {"notes": ["The free electrons' plasma energy is 2.12 eV (1.6 across c and 2.9 along c). The plasmon is given for light polarised along c, where the crystal conducts best. That polarisation's ε₁ first rises through zero at 0.45 eV, but with an ε₂ of 18 that is too damped to count as a plasmon. The lowest zero that is sharp, or has little loss, is the plasmon at 14.99 eV.", "Up to 8 eV, the mean ε₂ of the transitions between bands has local peaks of 35 at 1.2 eV and 7.4 at 6.8 eV. For light polarised along c, the ε₂ of the transitions between bands is already over 1 at 0.3 eV, the lowest energy that is looked at, so no onset is given. A clear window, in which it stays under 1 just above the plasmon, is looked for only where the plasmon lies under 5 eV.", "The absorption of a small sphere of it in water has no strong, clear peak between 0.5 and 5 eV, but rises to 53 μm² per μm³ by 5 eV. The sphere's plasmon needs ε₁ near −3.5 and a small ε₂.", "From 3.88 eV to 4.44 eV, ε₁ is negative for one polarisation and positive for another, and that is the widest of several such stretches. But to count as hyperbolic it has to be larger in size than ε₂ in both, and no such range is 0.05 eV wide. Within that stretch it comes nearest at 4.28 eV, where ε is −5.8 + 14i across c and 1.9 + 14i along c."]}, "run_times": {"this_property": ["r²SCAN single point with independent-particle optics (9 atoms, 396 k-points, 106 empty bands): 51 min on 4 vCPUs (AMD EPYC)."]}}